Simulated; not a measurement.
{"material": "amorphous B₀.₇Nb₀.₃O₁.₈ on 4H-SiC", "family": "amorphous insulators on GaN and silicon carbide", "design": {"channel": "4H-SiC", "host": "B", "guest": "Nb", "share": 0.3, "nitrogen": 0}, "what": "one cell of amorphous B₀.₇Nb₀.₃O₁.₈", "formula": "Nb12B28O72", "method": "Quenched from the melt with the learned potential PET-MAD, which also gave the vibrations, and relaxed with its cell in r²SCAN (our DFT code). The gap with vibrations is from one snapshot, so its difference from the gap at rest is noisy. A gap is at Γ. It passes over one filled level for every 20 anions, and up to as many empty ones that are spread over fewer than ten atoms. The optical permittivity is from r²SCAN in VASP.", "check_against_measurements": {"summary": "Barriers for holes were compared with 18 photoemission values from three groups, mostly of simple oxides on GaN. A change of insulator within one group's values was 0.63 eV off, against 1.03 eV for predicting no change, but among the metal oxides alone it was hardly better than predicting no change. Barriers for electrons failed the same check (1.6 eV off, no better than no change), and oxynitrides, the interface's own dipole and the other properties are unchecked.", "properties": {"barrier for holes": {"bar": "missed, with an error in a change of 0.63 eV, where 0.5 was allowed and predicting no change gives 1.03", "least_change_taken_as_resolved": "0.65 eV"}}, "failed": {"barrier for electrons": "an error in a change of 1.63 eV, against a bar of 0.50 and 1.60 for predicting no change"}}, "known_limit": "Against 12 measured cases on GaN and SiC, ten of this method's conduction edges were within about 0.8 eV, as often high as low. MgO's was about 3 eV too low, and that of an oxide of Al and Ti 1.5 eV too high. So a change in the barrier for electrons between insulators was no better than predicting none.", "caveats": ["By our own rule, a cell is partly crystallised if its cations' strongest Bragg peak is over half a perfect crystal's. Glassy ones have 0.15 to 0.4 of it, and some lie between.", "The hybrid's gaps of these glasses can miss those of real films by about 2 eV either way. Silica's is 9.9 eV against a measured 8.9 (Afanas'ev and Stesmans, 2000), and MgO's barriers on GaN are 2.3 eV for holes and 0.1 for electrons, against a measured 1.2 and 2.8 (Supardan and colleagues, 2019)."], "quench_ps": 13.8, "partly_crystallised": false, "density_g_cm3": 2.43, "optical_permittivity_zz": 2.439, "gap_ev": {"r2scan": 4.073, "hse06": 5.186, "dielectric_dependent_pbe0": 7.497, "dielectric_dependent_pbe0_with_vibrations": 7.412}, "cations": {"B": {"anions_around": 3.0, "median_bond_angstrom": 1.368}, "Nb": {"anions_around": 5.167, "median_bond_angstrom": 1.917}}, "largest_force_left_ev_angstrom": 0.17, "structure_from_learned_potential": {"lattice_angstrom": [[11.994, 0.0, 0.0], [0.0, 11.994, 0.0], [0.0, 0.0, 11.994]], "sites_fractional": [["B", 0.835, 0.5078, 0.729], ["O", 0.5592, 0.3657, 0.2335], ["Nb", 0.9663, 0.5825, 0.1586], ["O", 0.858, 0.8772, 0.0105], ["Nb", 0.0119, 0.3967, 0.3753], ["B", 0.4162, 0.4113, 0.915], ["B", 0.456, 0.1053, 0.3439], ["O", 0.8288, 0.0249, 0.6242], ["O", 0.9519, 0.8425, 0.839], ["O", 0.9345, 0.5165, 0.3039], ["O", 0.0869, 0.2367, 0.4147], ["B", 0.1374, 0.679, 0.6671], ["Nb", 0.5826, 0.1028, 0.5233], ["O", 0.6633, 0.3351, 0.8054], ["O", 0.9456, 0.4828, 0.7309], ["O", 0.1433, 0.3787, 0.7978], ["O", 0.5645, 0.0975, 0.0034], ["Nb", 0.7889, 0.8762, 0.5584], ["O", 0.0599, 0.7193, 0.7388], ["B", 0.5965, 0.3109, 0.8931], ["O", 0.161, 0.6735, 0.383], ["O", 0.3371, 0.8984, 0.7108], ["B", 0.6127, 0.1875, 0.0548], ["B", 0.6694, 0.3814, 0.7024], ["O", 0.3389, 0.485, 0.1618], ["O", 0.4641, 0.0085, 0.4123], ["O", 0.7292, 0.285, 0.3055], ["O", 0.0974, 0.8923, 0.2464], ["O", 0.0255, 0.0778, 0.588], ["O", 0.1934, 0.5844, 0.6972], ["B", 0.1177, 0.9751, 0.1618], ["Nb", 0.0462, 0.3736, 0.6722], ["O", 0.8393, 0.8866, 0.2077], ["O", 0.1178, 0.0412, 0.3774], ["O", 0.5941, 0.6543, 0.9107], ["B", 0.3064, 0.0169, 0.2465], ["B", 0.5879, 0.8674, 0.1968], ["O", 0.5388, 0.5319, 0.5175], ["Nb", 0.6686, 0.7047, 0.7771], ["O", 0.483, 0.3231, 0.8919], ["O", 0.4022, 0.6947, 0.8858], ["O", 0.3585, 0.5096, 0.3701], ["B", 0.4855, 0.6185, 0.9119], ["B", 0.7548, 0.3443, 0.4006], ["O", 0.2542, 0.8706, 0.9178], ["O", 0.7648, 0.4367, 0.6742], ["B", 0.2526, 0.4039, 0.8133], ["B", 0.1429, 0.7528, 0.4632], ["B", 0.4478, 0.7158, 0.2228], ["Nb", 0.2306, 0.5811, 0.2757], ["O", 0.4774, 0.9276, 0.9649], ["B", 0.3234, 0.9349, 0.6051], ["O", 0.6101, 0.9444, 0.1169], ["O", 0.3072, 0.9323, 0.328], ["Nb", 0.0022, 0.1481, 0.3004], ["B", 0.2992, 0.544, 0.6778], ["B", 0.4924, 0.579, 0.6125], ["O", 0.1011, 0.9224, 0.0506], ["B", 0.8564, 0.8436, 0.9006], ["O", 0.707, 0.7674, 0.623], ["O", 0.5214, 0.6271, 0.2287], ["O", 0.1633, 0.7298, 0.5707], ["O", 0.2313, 0.0207, 0.1653], ["O", 0.0515, 0.4367, 0.5281], ["O", 0.1247, 0.6027, 0.1583], ["O", 0.1478, 0.4453, 0.3188], ["O", 0.8167, 0.8502, 0.4028], ["O", 0.3789, 0.5979, 0.6182], ["O", 0.5614, 0.6091, 0.6967], ["O", 0.9214, 0.8239, 0.6396], ["O", 0.8881, 0.1055, 0.402], ["O", 0.6557, 0.9641, 0.5227], ["O", 0.384, 0.1031, 0.2569], ["O", 0.9766, 0.2911, 0.2499], ["B", 0.1781, 0.8961, 0.9832], ["O", 0.4839, 0.8206, 0.1985], ["O", 0.5903, 0.3732, 0.6212], ["Nb", 0.8674, 0.1565, 0.5565], ["Nb", 0.1512, 0.1306, 0.534], ["O", 0.6467, 0.2729, 0.9881], ["O", 0.3027, 0.3935, 0.9138], ["O", 0.0361, 0.0669, 0.174], ["O", 0.5205, 0.1857, 0.3863], ["O", 0.362, 0.8749, 0.5135], ["O", 0.9323, 0.4883, 0.0584], ["O", 0.6609, 0.843, 0.2814], ["O", 0.2682, 0.0327, 0.5803], ["O", 0.8602, 0.334, 0.4447], ["O", 0.6747, 0.4154, 0.4416], ["O", 0.7575, 0.8139, 0.853], ["B", 0.6377, 0.2822, 0.2374], ["B", 0.9754, 0.7963, 0.7355], ["O", 0.6289, 0.1922, 0.1669], ["O", 0.8898, 0.7172, 0.1232], ["O", 0.4981, 0.1088, 0.638], ["O", 0.793, 0.6041, 0.7722], ["B", 0.8626, 0.828, 0.1118], ["O", 0.3204, 0.4434, 0.7268], ["B", 0.7732, 0.8604, 0.2965], ["B", 0.6052, 0.44, 0.5271], ["Nb", 0.4552, 0.4844, 0.2549], ["B", 0.11, 0.9262, 0.3521], ["O", 0.4629, 0.5121, 0.9413], ["O", 0.714, 0.1928, 0.55], ["O", 0.3368, 0.6986, 0.2382], ["O", 0.5453, 0.8265, 0.7706], ["B", 0.376, 0.9336, 0.4177], ["O", 0.1631, 0.2577, 0.6174], ["O", 0.9356, 0.2616, 0.6591], ["Nb", 0.4158, 0.8478, 0.842], ["B", 0.5497, 0.9885, 0.0296], ["O", 0.107, 0.858, 0.4423]]}, "structure_after_r2scan": {"lattice_angstrom": [[12.338, 0.065, -0.334], [0.065, 12.48, -0.498], [-0.334, -0.498, 11.43]], "sites_fractional": [["B", 0.8327, 0.5097, 0.7182], ["O", 0.514, 0.366, 0.2748], ["Nb", 0.9611, 0.5911, 0.0912], ["O", 0.8634, 0.8867, 0.0244], ["Nb", 0.997, 0.3994, 0.3109], ["B", 0.4256, 0.4085, 0.8675], ["B", 0.4632, 0.0934, 0.3595], ["O", 0.8502, 0.0233, 0.6512], ["O", 0.9569, 0.8398, 0.8543], ["O", 0.9285, 0.4934, 0.2038], ["O", 0.1519, 0.1896, 0.4124], ["B", 0.1587, 0.7176, 0.667], ["Nb", 0.6051, 0.1152, 0.5408], ["O", 0.6517, 0.3182, 0.8076], ["O", 0.9372, 0.493, 0.6837], ["O", 0.1573, 0.4736, 0.7317], ["O", 0.5434, 0.0619, 0.0151], ["Nb", 0.7919, 0.8831, 0.5751], ["O", 0.0944, 0.7742, 0.7411], ["B", 0.5778, 0.2826, 0.8789], ["O", 0.1236, 0.6558, 0.3553], ["O", 0.3432, 0.925, 0.759], ["B", 0.5739, 0.1655, 0.0482], ["B", 0.6686, 0.376, 0.7157], ["O", 0.3347, 0.4941, 0.1673], ["O", 0.4752, 0.0111, 0.4385], ["O", 0.6963, 0.2992, 0.2808], ["O", 0.1096, 0.8637, 0.2696], ["O", 0.0423, 0.0919, 0.6272], ["O", 0.2685, 0.7081, 0.6974], ["B", 0.1224, 0.9391, 0.1843], ["Nb", 0.0478, 0.3957, 0.6362], ["O", 0.8082, 0.878, 0.2147], ["O", 0.1011, 0.0047, 0.4214], ["O", 0.6089, 0.6382, 0.8893], ["B", 0.3058, 0.003, 0.2739], ["B", 0.5652, 0.8567, 0.2307], ["O", 0.5182, 0.5042, 0.489], ["Nb", 0.6763, 0.7062, 0.768], ["O", 0.4689, 0.3084, 0.8716], ["O", 0.4176, 0.6681, 0.8837], ["O", 0.3124, 0.5232, 0.3847], ["B", 0.5046, 0.6003, 0.8907], ["B", 0.7451, 0.3669, 0.3684], ["O", 0.2591, 0.8174, 0.9393], ["O", 0.7661, 0.4242, 0.7137], ["B", 0.2674, 0.4727, 0.7518], ["B", 0.1221, 0.7158, 0.4596], ["B", 0.4232, 0.7133, 0.2498], ["Nb", 0.2105, 0.5775, 0.243], ["O", 0.4683, 0.8911, 0.9954], ["B", 0.3378, 0.9596, 0.6507], ["O", 0.5785, 0.9438, 0.1668], ["O", 0.3084, 0.9388, 0.3685], ["Nb", 0.0326, 0.1231, 0.3234], ["B", 0.3341, 0.6268, 0.6479], ["B", 0.5066, 0.5916, 0.5742], ["O", 0.1078, 0.8813, 0.0656], ["B", 0.862, 0.846, 0.9095], ["O", 0.7018, 0.7861, 0.6262], ["O", 0.4925, 0.63, 0.2787], ["O", 0.124, 0.665, 0.5612], ["O", 0.2266, 0.9946, 0.1902], ["O", 0.0502, 0.4147, 0.4787], ["O", 0.1159, 0.603, 0.1095], ["O", 0.1318, 0.4443, 0.2632], ["O", 0.8163, 0.8482, 0.4144], ["O", 0.4132, 0.6524, 0.5773], ["O", 0.5899, 0.6112, 0.6513], ["O", 0.9231, 0.8214, 0.6457], ["O", 0.9114, 0.1258, 0.4216], ["O", 0.6719, 0.9792, 0.5391], ["O", 0.3838, 0.0827, 0.2728], ["O", 0.0018, 0.256, 0.2504], ["B", 0.1843, 0.8495, 0.0013], ["O", 0.4651, 0.8108, 0.2277], ["O", 0.5915, 0.383, 0.6236], ["Nb", 0.8869, 0.1479, 0.5852], ["Nb", 0.1646, 0.1337, 0.568], ["O", 0.6168, 0.2218, 0.965], ["O", 0.3168, 0.4178, 0.8369], ["O", 0.0364, 0.0237, 0.1973], ["O", 0.5332, 0.1728, 0.3941], ["O", 0.383, 0.901, 0.5582], ["O", 0.9268, 0.5319, 0.9542], ["O", 0.6491, 0.825, 0.3035], ["O", 0.2848, 0.0542, 0.6254], ["O", 0.8528, 0.384, 0.3704], ["O", 0.6865, 0.4174, 0.4551], ["O", 0.765, 0.8117, 0.8577], ["B", 0.5897, 0.2902, 0.2405], ["B", 0.9885, 0.8106, 0.7427], ["O", 0.561, 0.2083, 0.159], ["O", 0.8829, 0.7229, 0.1157], ["O", 0.5309, 0.1359, 0.6626], ["O", 0.7972, 0.6113, 0.749], ["B", 0.8521, 0.829, 0.1179], ["O", 0.331, 0.5247, 0.6791], ["B", 0.7576, 0.8497, 0.3092], ["B", 0.6022, 0.4324, 0.5227], ["Nb", 0.4291, 0.4939, 0.2983], ["B", 0.1122, 0.8967, 0.3851], ["O", 0.4945, 0.4924, 0.8981], ["O", 0.7392, 0.1944, 0.5686], ["O", 0.3141, 0.6984, 0.2434], ["O", 0.5361, 0.8051, 0.7809], ["B", 0.3879, 0.9466, 0.4553], ["O", 0.1598, 0.2724, 0.6365], ["O", 0.9465, 0.2794, 0.6512], ["Nb", 0.4117, 0.8205, 0.8552], ["B", 0.5295, 0.9675, 0.0613], ["O", 0.1203, 0.8258, 0.4709]]}, "run_times": ["r²SCAN and HSE06 on the channel's crystal in our DFT code (8 atoms): 8 s on 16 vCPUs (Intel Xeon).", "melt, quench and vibrations of the glass with PET-MAD, 6 runs (112 atoms): 1,916 to 3,108 s each on 4 vCPUs (AMD EPYC).", "r²SCAN relaxation of the glass in our DFT code, 6 runs (112 atoms): 292 to 1,281 s each on 16 vCPUs (AMD EPYC, Intel Xeon).", "levels of the glass in our DFT code, once with HSE06 and twice with dielectric-dependent PBE0, 6 runs (112 atoms): 316 to 474 s each on 16 vCPUs (AMD EPYC, Intel Xeon).", "melt and quench of the insulator on the channel with PET-MAD, 10 runs (292 atoms): 987 to 1,894 s each on 16 vCPUs (AMD EPYC, Intel Xeon).", "r²SCAN relaxation of the stack in our DFT code, 10 runs (388 atoms): 258 to 511 s each on 16 vCPUs (AMD EPYC, Intel Xeon)."]}